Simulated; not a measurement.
{"formula": "Sc4GeSe2S", "space_group": "P2/m", "property": "electric field gradients and quadrupole couplings", "method": {"name": "r²SCAN", "program": "dft", "known_error": "In our tests on 74 crystals, 83 quadrupole couplings of various elements lay typically 10% from the measured ones, and within 25% four times in five, though small ones can be far off."}, "notes": ["The gradients are for atoms at rest. Vzz is the tensor's principal value of largest size. A coupling is the size of eQVzz/h, for the isotope's tabulated quadrupole moment Q (Stone, IAEA, INDC(NDS)-0833, 2021). A site's number counts its element's sites in the structure's order."], "caution": "Some of these results are doubtful; see the notes after them.", "values": {"sites": {"Sc1": {"Vzz_1e21_V_per_m2": -1.83, "asymmetry": 0.06, "Vzz_axis": "along its bonds to Ge and Se", "isotope": "45Sc", "quadrupole_coupling_size_MHz": 9.76, "highest_NQR_line_MHz": 2.09}, "Sc2": {"Vzz_1e21_V_per_m2": 2.07, "asymmetry": 0.17, "Vzz_axis": "along its bonds to S and Se", "isotope": "45Sc", "quadrupole_coupling_size_MHz": 11.0, "highest_NQR_line_MHz": 2.35}, "Ge": {"Vzz_1e21_V_per_m2": -0.51, "asymmetry": 0.51, "isotope": "73Ge", "quadrupole_coupling_size_MHz": 2.44, "highest_NQR_line_MHz": 0.397}, "Se1": {"Vzz_1e21_V_per_m2": 1.66, "asymmetry": 0.32}, "Se2": {"Vzz_1e21_V_per_m2": 2.06, "asymmetry": 0.79}, "S": {"Vzz_1e21_V_per_m2": -0.7, "asymmetry": 0.18, "isotope": "33S", "quadrupole_coupling_size_MHz": 1.18, "highest_NQR_line_MHz": 0.592}}}, "structure": {"cell": {"a": 6.613, "b": 3.819, "c": 6.692, "beta": 109.29}, "sites": [["Sc", "2m", 0.2563, 0, 0.7708], ["Sc", "2n", 0.2438, 0.5, 0.2343], ["Ge", "1a", 0, 0, 0], ["Se", "1f", 0, 0.5, 0.5], ["Se", "1g", 0.5, 0, 0.5], ["S", "1e", 0.5, 0.5, 0]], "relaxed_in": "r²SCAN", "starting_structure": "a calculated one from the Alexandria database"}, "ground_state": {"method": "r²SCAN", "program": "dft", "energy_above_hull_meV_per_atom": 13, "magnetic_order": "none"}, "notes_on_the_results": {"notes": ["At Ge, Se1, Se2 and S, a coarser mesh of k-points may change the gradient by up to a quarter, or by 0.04 × 10²¹ V/m² where it is small."]}, "run_times": {"this_property": ["r²SCAN single point with electric field gradients, 2 runs (8 atoms): 16 s (1,170 k-points) and 30 s (2,376 k-points) on 16 vCPUs (AMD EPYC)."]}}